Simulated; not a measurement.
{"formula": "Ga2O3", "space_group": "Pna2_1", "property": "vacancy", "of": {"defect": "O vacancy", "site": ["O", "4a", 0.021, 0.1675, 0.1422], "charge": 0}, "method": {"name": "r²SCAN supercell, relaxed in a fixed cell", "program": "dft", "known_error": "In 25 pure metals the vacancy's energy was 0.3 eV from the measured one on average and up to 1.1 eV off, and O's in twelve oxides 0.8 eV and up to 1.9; no alloy or metallic compound was checked, and of magnetic compounds only two oxides, whose O vacancies were 0.3 and 0.9 eV too high."}, "notes": ["It is in a supercell of 80 atoms that repeats every 10.0 Å.", "In the compound the chemical potential of O is at most its element's, and wherever it is lower, the vacancy costs less by as much.", "Only the neutral defect was calculated, though in a crystal with a gap a charged one may cost less.", "An element's sites are numbered in the order in which the structure lists them.", "The remaining notes are on the crystal's structure and ground state.", "The gap in r²SCAN is typically 20 to 30% too narrow, by our tests."], "caution": "The crystal's structure or ground state is in some doubt; see the notes after the results.", "values": {"formation_energy_with_its_atom_put_in_its_element_eV": 4.24, "the_same_with_no_atom_moved_eV": 5.11, "element_as": "O₂ molecules", "change_of_net_moment_muB": 0.0}, "structure": {"cell": {"a": 5.043, "b": 8.671, "c": 9.285}, "sites": [["Ga", "4a", 0.1788, 0.0319, 0], ["Ga", "4a", 0.1785, 0.3483, 0.2023], ["Ga", "4a", 0.1875, 0.6617, 0.013], ["Ga", "4a", 0.1922, 0.3493, 0.7907], ["O", "4a", 0.021, 0.1675, 0.1422], ["O", "4a", 0.0221, 0.4881, 0.637], ["O", "4a", 0.0272, 0.8247, 0.1306], ["O", "4a", 0.1509, 0.0019, 0.4075], ["O", "4a", 0.1508, 0.6708, 0.375], ["O", "4a", 0.1536, 0.3409, 0.4018]], "relaxed_in": "r²SCAN", "starting_structure": "a calculated one from the Materials Cloud three-dimensional crystals database, as copied in the data set Massive Atomic Diversity"}, "ground_state": {"method": "r²SCAN", "program": "dft", "energy_above_hull_meV_per_atom": 16, "magnetic_order": "none"}, "notes_on_the_results": {"notes": ["Of the sites that DFT relaxed, the cheapest is O1.", "Relaxing moves the nearest atoms: 3 Ga by between 0.32 Å inwards and 0.21 Å outwards. The only distance that shortens by 0.4 Å or more, to under 3.6 Å, is Ga–Ga, from 3.04 to 2.49 Å.", "The crystal's gap in r²SCAN is 3.16 eV, and the vacancy leaves 2.0 electrons in it, about 0.6 eV above the valence band.", "A learned potential (PET-OMat) gave DFT its first guesses, and found no other low minimum by pushing the atoms around this vacancy. From the undistorted crystal, DFT reached the same energy. Also relaxed: O2, 0.65 eV higher (its largest move is Ga's 0.36 Å and its highest filled level lies about 1.3 eV above the valence band); O6, 0.72 eV higher (its largest move is Ga's 0.40 Å and its highest filled level lies about 1.3 eV above the valence band); O5, 0.73 eV higher (its largest move is Ga's 0.52 Å, its shortest new contact is Ga–Ga at 2.86 Å and its highest filled level lies about 1.3 eV above the valence band); O4, 0.77 eV higher; O3, 1.14 eV higher.", "The remaining notes are on the crystal's structure and ground state.", "The crystal lies 16 meV per atom above another structure of this formula, a measured one (COD 2004987) in space group C2/m."]}, "run_times": {"this_property": ["The learned potential PET-OMat, relaxations of a supercell with a vacancy (79 atoms, 6 defect positions): 1.9 min on 16 vCPUs (AMD EPYC).", "r²SCAN relaxation in a fixed cell, 12 runs (2×2×2 k-mesh): from 23 s (79 atoms, 6 steps) to 47 s (79 atoms, 8 steps) on 16 vCPUs (AMD EPYC), summing to 6.4 min.", "r²SCAN single point, 30 runs: from 14 s (40 atoms, 54 k-points) to 72 s (79 atoms, 2×2×2 k-mesh, spin-polarised) on 16 vCPUs, summing to 13 min.", "r²SCAN single point (40 atoms, 16 k-points): 19 s on 4 vCPUs (AMD EPYC).", "Together these used 5.8 vCPU-hours.", "Its runs, timed or not, include those on the perfect crystal, but not any shared ones behind its element's energy."]}}